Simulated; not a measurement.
{"formula": "VMoCoPt", "space_group": "Pmmm", "property": "altermagnetism and spin splitting", "method": {"name": "r²SCAN", "program": "dft", "known_error": "Its classing of a given order agreed with a second analysis for all 137 antiferromagnets in our tests, so it is as sure as the calculated order and structure."}, "notes": ["The values leave out spin–orbit coupling.", "The remaining notes are on the crystal's structure and ground state.", "r²SCAN puts the magnetic metals Cr, Fe and Co too low in energy beside many of their compounds, so one that has been made can seem unstable, most of all where that element is among its competing phases.", "r²SCAN can give a metal moments that are too large, or that the real one lacks, and can choose the wrong order."], "values": {"is_altermagnet": false, "largest_spin_moment_within_a_sphere_μB": 1.26}, "structure": {"cell": {"a": 3.653, "b": 3.834, "c": 3.859}, "sites": [["V", "1a", 0, 0, 0], ["Mo", "1f", 0.5, 0.5, 0], ["Co", "1g", 0, 0.5, 0.5], ["Pt", "1d", 0.5, 0, 0.5]], "relaxed_in": "r²SCAN", "starting_structure": "a calculated one from the Alexandria database"}, "ground_state": {"method": "r²SCAN", "program": "dft", "energy_above_hull_meV_per_atom": 102, "magnetic_order": "antiferromagnetic"}, "notes_on_the_results": {"notes": ["In the calculated order, spins are parallel out to 3.65 Å, and opposed in all of the Co–Co pairs at 3.83 Å and in all at 3.86 Å. The real crystal's pattern can be another.", "It isn't an altermagnet, since a translation takes one spin's atoms to the other's, which makes the two spins' bands the same at every k-point. None of the orders that were searched is one."]}}